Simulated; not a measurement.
{"formula": "Nb4Rh5Ga", "space_group": "Pmmm", "property": "plasma frequency and Fermi velocity", "method": {"name": "r²SCAN", "program": "The DFT code and BoltzTraP2 26.3.1", "known_error": "In our tests on 28 metals, its plasma frequencies missed the measured ones by 13% in the median and were mostly too high, most of all in the magnets Fe and FeSn, at 1.7 and 2.6 times the measured."}, "notes": ["BoltzTraP2 interpolated the bands from 1620 irreducible k-points. The sums over the Fermi surface are at 300 K, without spin–orbit coupling. The plasma frequency is Drude's, unscreened. All electrons are taken to have one mean free path λ, which isn't calculated. Correlations that make electrons heavier are left out."], "structure": {"cell": {"a": 2.85, "b": 3.775, "c": 14.246}, "sites": [["Nb", "2q", 0, 0, 0.0982], ["Nb", "2q", 0, 0, 0.302], ["Rh", "1f", 0.5, 0.5, 0], ["Rh", "2t", 0.5, 0.5, 0.2018], ["Rh", "2t", 0.5, 0.5, 0.4048], ["Ga", "1c", 0, 0, 0.5]], "relaxed_in": "r²SCAN", "starting_structure": "a calculated one from the Alexandria database"}, "values": {"plasma_frequency_eV": 5.54, "rms_fermi_velocity_1e5_m_per_s": 5.08, "resistivity_times_mean_free_path_1e-16_ohm_m2": 8.76, "lowest_plasma_frequency_eV": 3.82, "highest_plasma_frequency_eV": 6.59, "resistivity_times_mean_free_path_along_best_axis_1e-16_ohm_m2": 6.37, "resistivity_times_mean_free_path_along_worst_axis_1e-16_ohm_m2": 18.7}, "ground_state": {"method": "r²SCAN", "program": "dft", "energy_above_hull_meV_per_atom": 63, "magnetic_order": "none"}, "notes_on_the_results": {"notes": ["The plasma frequency is 6.59 eV along a, 5.84 along b and 3.82 along c, with a root mean square of 5.54. On their own k-mesh, these sums have 0.70 states per eV and atom at the Fermi level.", "The resistivity times λ is 6.37 × 10⁻¹⁶ Ω m² along a, 7.58 along b and 18.7 along c, with a harmonic mean of 8.76."]}, "run_times": {"this_property": ["r²SCAN single point with band energies, 8 runs (10 atoms, 280 k-points): from 8 s (bands at 106 k-points) to 24 s (bands at 624 k-points) on 16 vCPUs (AMD EPYC), summing to 2.3 min.", "BoltzTraP2, band interpolation and Boltzmann transport, 4 runs (10 atoms, 12 bands): from 7 s (106 irreducible k-points) to 21 s (1,620 irreducible k-points) on 4 vCPUs (AMD EPYC), summing to 45 s.", "Together these used 40 vCPU-minutes."]}}